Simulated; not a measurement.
{"formula": "ScCo3Si2", "space_group": "P6/mmm", "property": "surface energy and work function", "of": {"face": "(0 0 0 1)", "termination": "half a plane of ScSi2, with 3 Co at 1.75 Å beneath it as cut"}, "method": {"name": "r²SCAN on a slab", "program": "dft", "known_error": "In our r²SCAN tests, work functions were 0.2 eV too low on average and up to 0.7 (37 faces of 16 crystals), and five elements' mean surface energies within 21% of measurement; compounds' are untested."}, "notes": ["The slab has no spin, so any moment that Co would take up at the face is left out.", "The surface stress is rough: in our test on one face of a metal, it went from 0.8 to 1.9 N/m with the mesh and the thickness.", "The cut leaves half of one plane on each side, and a face that ends in a whole plane can have very different values.", "The cut breaks 27.8 Co–Si (2.27 Å), 27.8 Sc–Co (3.05 Å), 9.3 Sc–Si (2.88 Å) and 4.6 Sc–Sc (3.50 Å) bonds per nm², for the two new faces together.", "The slab is bare and stoichiometric. A learned potential (PET-OMat) chose its cut and starting positions, from which r²SCAN relaxed it, with its middle held. A reconstruction may have been missed, and no other thickness was tried.", "The remaining notes are on the crystal's structure and ground state.", "r²SCAN puts the magnetic metals Cr, Fe and Co too low in energy beside many of their compounds, so one that has been made can seem unstable, most of all where that element is among its competing phases."], "structure": {"cell": {"a": 4.992, "c": 3.496}, "sites": [["Sc", "1a", 0, 0, 0], ["Co", "3g", 0.5, 0, 0.5], ["Si", "2c", "1/3", "2/3", 0]], "relaxed_in": "r²SCAN", "starting_structure": "a calculated one from the Open Quantum Materials Database", "slab": {"atoms": 48, "thickness_A": 14.0, "surface_cell": {"a": 4.99, "b": 8.65, "gamma": 90.0}}}, "values": {"surface_energy_J_per_m2": 2.91, "work_function_eV": 4.58, "tensile_surface_stress_averaged_over_directions_N_per_m": 1.4, "outer_atoms_move_out_from_slab_middle_A": {"Sc": -0.51, "Si": -0.07}}, "ground_state": {"method": "r²SCAN", "program": "dft", "energy_above_hull_meV_per_atom": 32, "magnetic_order": "none"}, "notes_on_the_results": {"notes": ["Another cut of this face gives 2.86 J/m², as the mean of its two sides."]}, "run_times": {"this_property": ["The learned potential PET-OMat, first guess at the structure, which DFT may not use (6 atoms): 10 s on 4 vCPUs (AMD EPYC).", "The learned potential PET-OMat, screening and relaxations of candidate slabs, 3 runs (at most 112 atoms): from 69 s (1 face) to 3.9 min (11 faces) on 16 vCPUs (AMD EPYC), summing to 6.3 min.", "r²SCAN relaxation in a fixed cell, 2 runs (cell with vacuum): 2.5 min (24 atoms, 88 k-points, 4 steps) and 4.1 min (36 atoms, 36 k-points, 7 steps) on 4 vCPUs (Intel Xeon 6975P-C).", "r²SCAN relaxation in a fixed cell, 3 runs (cell with vacuum): from 29 s (24 atoms, 64 k-points, 5 steps) to 3.8 min (48 atoms, 40 k-points, 6 steps) on 16 vCPUs, summing to 5.7 min.", "r²SCAN single point, 6 runs: from 25 s (6 atoms, 2,299 k-points) to 2.8 min (24 atoms, 176 k-points, cell with vacuum) on 4 vCPUs, summing to 8.0 min.", "r²SCAN single point, 4 runs: from 28 s (12 atoms, 1,463 k-points) to 2.7 min (72 atoms, 45 k-points, cell with vacuum) on 16 vCPUs, summing to 6.1 min.", "Together these used 5.8 vCPU-hours.", "These runs were for 5 cuts of its faces together."]}}